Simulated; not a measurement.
{"formula": "Sr2PdGe2", "space_group": "C2/m", "property": "orbital make-up of the electronic states", "method": {"name": "r²SCAN, with Löwdin's projections of the states", "program": "our DFT code", "known_error": "In our tests on 61 crystals, our DFT code and VASP agreed within 0.05 eV on a centre and 1 point on a share nine times in ten, but another choice of orbitals often changes a share by 10 to 60% of itself, and typically moves a centre by 0.1 eV, or by 0.3 for an early metal's d and 0.7 for a metal's p."}, "notes": ["Our DFT code projects the states on free atoms' orbitals, made orthogonal by Löwdin's method, and our own script averages over energy, so counts and shares are approximate.", "A shell's centre is the mean energy of the middle 80% of its filled states, over all its element's atoms, and its marks are the means around their 10% and 90% points. Its count includes its share of the bonds, so a formally empty shell has one too.", "Energies are from the Fermi level, and states are counted down to −12 eV, or −17 for Ge 4s and Ge 4p. A shell may have gaps between its marks, so its centre is a mean and needn't be a level. Weight in a distant band can pull a mark far out, and the centre too.", "Densities of states are of both spins, and are converged to about 5%, except beside narrow peaks and in dips. Those at the Fermi level are averaged over about 0.1 eV, so beside a steep edge they take in its tail.", "The rest of the states lies in shells that aren't named, such as most elements' outer s, or in no orbital, as between the atoms. Most metals' empty p shells aren't projected on, so their neighbours' counts and shares take in part of that weight.", "The empty d shell of Sr is projected on for the shares, and not for the counts.", "The d shell of Sr is wide enough to take in part of the neighbours' states, so its weight at the Fermi level can be too high."], "structure": {"cell": {"a": 11.508, "b": 4.467, "c": 11.239, "beta": 116.29}, "sites": [["Sr", "4i", 0.0992, 0, 0.3964], ["Sr", "4i", 0.2884, 0, 0.8482], ["Pd", "4i", 0.4379, 0, 0.1817], ["Ge", "4i", 0.0426, 0, 0.9188], ["Ge", "4i", 0.3944, 0, 0.3896]], "relaxed_in": "r²SCAN", "starting_structure": "a calculated one from the Alexandria database"}, "values": {"filled_shells": {"Pd 4d": {"electrons_per_atom": 9.5, "centre_eV": -2.97, "lower_mark_eV": -3.8, "upper_mark_eV": -1.8}, "Ge 4s": {"electrons_per_atom": 1.6, "centre_eV": -8.19, "lower_mark_eV": -9.9, "upper_mark_eV": -4.2}, "Ge 4p": {"electrons_per_atom": 3.4, "centre_eV": -2.01, "lower_mark_eV": -4.6, "upper_mark_eV": -0.4}}, "states_at_the_fermi_level_per_eV_per_atom": 0.51, "mean_states_per_eV_per_atom_in_ranges_from_the_fermi_level": {"−1.5 to 0 eV": 0.62, "−0.3 to 0 eV": 0.51, "0 to 0.3 eV": 0.49, "0 to 1.5 eV": 0.39}, "shares_at_the_fermi_level_percent": {"Ge 4p": 53, "Sr 4d": 28, "Pd 4d": 10, "Ge 4s": 1, "the rest": 7}, "states_at_the_fermi_level_per_eV_per_atom_of_its_element": {"Sr 4d": 0.36, "Pd 4d": 0.26, "Ge 4s": 0.017, "Ge 4p": 0.67}}, "ground_state": {"method": "r²SCAN", "program": "our DFT code", "energy_above_hull_meV_per_atom": 34, "magnetic_order": "none"}, "notes_on_the_results": {"notes": ["Within 1.5 eV of the Fermi level the density of states, per eV and atom and averaged over about 0.1 eV, is highest (0.89) at −0.95 eV. It stays above half of that from −1.78 to +0.42 eV, which reaches beyond those 1.5 eV. Within 1.5 eV of the Fermi level it is lowest (0.14) at +0.95 eV."]}, "run_times": {"this_property": ["Our DFT code, r²SCAN single point with density of states, 2 runs (10 atoms, 9×9×9 k-mesh, 16×16×16 k-mesh for the density of states): 2.2 to 2.5 min each on 16 vCPUs (AMD EPYC).", "Of these, the runs added for the analysis of the shells (methods run: r²SCAN) used 40 vCPU-minutes.", "Of these, the runs added for the analysis of the Fermi level (methods run: r²SCAN) used 35 vCPU-minutes.", "A calculation may also rest on runs that weren't added for it."]}}